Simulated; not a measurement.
{"formula": "SrAlTaO5", "space_group": "C2/c", "property": "Bader charges", "method": {"name": "r²SCAN, with Bader's analysis of the density", "program": "our DFT code", "known_error": "In our tests on over 100 crystals, our DFT code's and VASP's mean charges of an element differed by 0.01 e in the median, and by about 0.3 e at most, in perchlorates, where our DFT code's match a calculation with all the electrons."}, "notes": ["Sites are numbered by element in the order of the structure's list, and are given only where an element's atoms differ by 0.05 e or more.", "A Bader charge is not an oxidation state: in a salt it's usually smaller, and in an alloy it also counts how the atoms share the space.", "Our own script averages the atoms' charges, and gives any maximum of the density on a bond between two like atoms of a non-metal or metalloid to those atoms.", "The values leave out spin–orbit coupling.", "The remaining notes are on the crystal's structure and ground state.", "In a wide-gap oxide of Ti, V, Nb, Ta, Mo or W, the gap in r²SCAN is typically 0 to 15% below the measured edge of absorption, by our tests."], "structure": {"cell": {"a": 6.876, "b": 9.124, "c": 7.438, "beta": 114.41}, "sites": [["Sr", "4e", 0, 0.3315, 0.25], ["Al", "4e", 0, 0.6861, 0.25], ["Ta", "4a", 0, 0, 0], ["O", "4e", 0, 0.0642, 0.25], ["O", "8f", 0.0937, 0.2027, 0.6068], ["O", "8f", 0.1979, 0.4357, 0.9059]], "relaxed_in": "r²SCAN", "starting_structure": "a calculated one from the Alexandria database"}, "values": {"mean_charges_e": {"Sr": 1.65, "Al": 2.56, "Ta": 3.07, "O": -1.46}, "charges_of_unlike_sites_e": {"O1": -1.3, "O2": -1.5, "O3": -1.49}, "mean_basin_volumes_Å3": {"Sr": 16.8, "Al": 3.6, "Ta": 8.8, "O": 15.4}}, "ground_state": {"method": "r²SCAN", "program": "our DFT code", "energy_above_hull_meV_per_atom": 9, "magnetic_order": "none"}, "run_times": {"this_property": ["Our DFT code, r²SCAN single point with Bader charges (16 atoms, 175 k-points): 9 s on 16 vCPUs (AMD EPYC)."]}}